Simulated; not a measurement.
{"formula": "BaSnO3", "space_group": "P2_1/c", "property": "effective masses", "method": {"name": "r²SCAN without spin–orbit coupling or phonons, as the bare bands' conductivity masses, averaged over each edge's carriers at 300 K", "program": "The DFT code and BoltzTraP2 26.3.1", "known_error": "We have no test on bands as narrow as its holes', whose masses depend strongly on the functional, and whose real carriers often hop as small polarons, while in our tests the electrons' masses of 12 semiconductors were 8% off HSE06's."}, "notes": ["A carrier's mass is the harmonic mean over directions.", "The distance to the next band is the least at one k-point, among the states within 0.1 eV of the edge.", "The remaining notes are on the crystal's structure and ground state.", "The gap in r²SCAN is typically 20 to 30% too narrow, by our tests."], "structure": {"cell": {"a": 7.076, "b": 5.537, "c": 7.797, "beta": 97.66}, "sites": [["Ba", "4e", 0.1207, 0.2304, 0.1743], ["Sn", "4e", 0.4173, 0.7428, 0.5722], ["O", "4e", 0.1456, 0.6876, 0.0939], ["O", "4e", 0.3254, 0.0788, 0.9463], ["O", "4e", 0.4466, 0.5674, 0.8327]], "relaxed_in": "r²SCAN", "starting_structure": "a calculated one from the Alexandria database"}, "values": {"electron_mass_mₑ": 0.41, "electron_masses_by_direction_mₑ": {"at 2° from the normal to the ab plane": 0.36, "along b": 0.39, "at 2° from a": 0.51}, "electron_density_of_states_mass_mₑ": 0.4, "effective_density_of_conduction_states_at_300_K_per_cm3": 6.5e+18, "conduction_bottom_at": "Γ", "distance_to_the_next_conduction_band_eV": 2.18, "hole_mass_mₑ": 4.8, "hole_masses_by_direction_mₑ": {"at 4° from [10−1]": 3.0, "along b": 5.7, "at 2° from [101]": 8.2}, "hole_density_of_states_mass_mₑ": 5.8, "effective_density_of_valence_states_at_300_K_per_cm3": 3.5e+20, "valence_top_at": "Γ", "distance_to_the_next_valence_band_eV": 0.0}, "measured": ["Measured on BaSnO3 (cubic perovskite, Pm-3m): electron mass 0.36 m_e (film, 7.6e+20 carriers per cm³, degenerate n-type, raised by nonparabolicity).", "Measured on BaSnO3 (Pm-3m): electron mass 0.35 m_e (film, 9e+19 carriers per cm³, La-doped, heteroepitaxial on SrTiO3, IR spectroscopy).", "Measured on BaSnO3 (Pm-3m): electron mass 0.4 m_e (film, 298 K, La-doped, epitaxial on (001) SrTiO3, from thermopower vs carrier density)."], "ground_state": {"method": "r²SCAN", "program": "dft", "energy_above_hull_meV_per_atom": 118, "magnetic_order": "none"}, "notes_on_the_results": {"notes": ["The remaining notes are on the crystal's structure and ground state.", "The crystal lies 118 meV per atom above another structure of this formula, a measured one (COD 1538370) in space group Pm-3m."]}, "run_times": {"this_property": ["r²SCAN single point with band energies, 6 runs (20 atoms, 36 k-points): from 10 s (bands at 55 k-points) to 22 s (bands at 320 k-points) on 16 vCPUs (AMD EPYC), summing to 95 s.", "BoltzTraP2, band interpolation and Boltzmann transport (20 atoms, 9 bands, 660 irreducible k-points): 28 s on 4 vCPUs (AMD EPYC).", "Together these used 27 vCPU-minutes."]}}